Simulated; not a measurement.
{"film": "amorphous Ga₂O₃", "defect": "an oxygen vacancy", "method": "Plane-wave PAW DFT in VASP 6.6.1, with the potentials In_d, Ga_d_GW, Zn, O and H, at 450 eV, in a periodic amorphous cell of about 72 metal atoms, made self-consistent at the one k-point (¼, ¼, ¼). Each run begins with a rough one in PBEsol, which in a charged cell gives a BRMIX warning, as it starts from neutral atoms. Every run is a single point at a structure that r²SCAN relaxed in our DFT code, in a cell that a learned potential had quenched. A defect's structure is a minimum from a search about one site. It needn't be the lowest there, nor its charge the stable one. The cell has one defect for about 100 O, and a uniform background cancels any charge. Its O are matched to the perfect film's by the least movement, which also names any vacant site, and a distance from the defect is from the nearest of that site and its H. r²SCAN and LAK are meta-GGAs, and HSE06 is a screened hybrid. A shift is a core electron's binding energy, as XPS sees it, less its element's mean in the perfect cell. An initial-state shift has no hole, and is that of the depth of r²SCAN's 1s level, for the metals too. A shift with the hole comes from the cost in total energy of taking an electron from one atom's O 1s, In 3d, Ga 2p or Zn 2p shell and out of the cell, while the valence electrons relax, without spin, and the atoms and the other core electrons are held. That cost less the 1s level's depth is set against its mean over eight O, or two atoms of that metal, drawn at random from the perfect cell, and the difference is added to the initial-state shift. A defect's cell is aligned with the perfect one on the levels of the half of the atoms that lie furthest from the defect. The atoms described are any hydroxyl's O, the nearest metal to any H on metal and, where electrons are trapped, the nearby metal or pair of metals whose spheres gain most s electrons in r²SCAN. Beside an H, those must also match the metals that hold the electrons in our DFT code. If that leaves no O or no metal, the most changed one is added, which is that within 4 Å whose 1s level the defect moves most, up or down. In, Ga and Zn count as bonded to O within 2.65, 2.35 and 2.5 Å, and to H within 2.45, 2.2 and 2.25, and H to O within 1.3.", "film's_making": "The film is modelled by 8 cubic, periodic and stoichiometric cells of 180 atoms, with no surface and no hydrogen of their own. A learned potential cooled each from a melt, at 10 K/ps from 1,900 to 700 K, at no pressure. r²SCAN relaxed the cells to zero pressure, though a cube keeps a shear stress of about 1 GPa, and aged them: it put a vacancy (neutral, and +2) or a proton at each O, or a hydride beside each metal atom, relaxed, undid that and relaxed again, and kept any form that was over 0.04 eV lower with no O–O or metal–metal bond. A wider search can still find lower ones. A sputtered or ALD film isn't made so, and its structure may differ.", "known_errors": "An initial-state shift can have the wrong sign beside a defect: in our first 450 or so defects, r²SCAN's hole added 0.4 to 1.0 eV at a hydroxyl, and took 0.3 to 1.0 eV from a metal with trapped electrons, 0.2 ± 0.1 from a hydride's metal and 0.1 ± 0.2 from an O beside a vacancy. Beside a charged defect that was alone, with no free carriers, the shifts would be roughly 0.2 eV higher for each positive charge and lower for each negative one, which can be 100% of them, and that isn't added. The few drawn atoms leave the zero of the shifts with a hole unsure by about 0.04 eV, or 8% of a shift of 0.5 eV. In five defects' cells, a cutoff of 600 eV or four k-points moved r²SCAN's shifts by at most 0.01 eV, or 2% of their mean size. Between gases, such shifts were within about 5% of those of PySCF with all electrons, though each metal had only two or three gases. No larger cell was tried, and no second code has repeated a film.", "lab_check": "Against hydroxyls' measured O 1s shifts in eight crystalline hydroxides and oxyhydroxides, r²SCAN's were 14% (0.16 eV) off on average, mostly too small, which passes our bar of 25%. LAK's and HSE06's were 12% off. In amorphous InGaZnO₄, ZnGa₂O₄ and ZnAl₂O₄, seven separations of O 1s from a metal's line, less the same in that metal's own oxide, were 92% (0.23 eV) off in r²SCAN, which misses that bar, though the sources themselves scatter by 0.1 to 0.3 eV. The shifts of metal–metal bonds in GaSe and InSe had the right sign and were 33% too small, but are too few for a test. No shift at a vacancy or a hydride was checked.", "series": "XPS shifts: oxygen vacancies in amorphous Ga₂O₃", "cell": {"name": "cell 3, site 165", "atoms_with_no_defect": "Ga72 O108", "side_Å": 12.74, "film's_density_g/cm³": 5.26}, "charge": "+2", "metals_about_the_vacant_site_in_the_perfect_film": "Ga3", "atoms_within_4_Å_of_the_defect_or_described_below,_by_their_numbers_in_this_cell,_xyz_in_Å": "the vacant site: 0.00 0.00 0.00; O 167: 1.36 0.38 0.91; Ga 68: -0.17 0.98 1.74; Ga 54: -1.70 -0.81 -0.97; O 78: -0.51 -2.21 -0.38; O 75: -0.50 -0.05 -2.32; O 135: -1.87 0.12 1.80; Ga 50: 2.64 0.40 -0.36; O 177: 1.61 1.90 -1.39; O 83: -2.70 0.76 -0.69; O 77: -1.11 2.46 1.14; O 147: 2.30 -0.98 -1.59; Ga 26: 1.07 -2.42 -1.36; Ga 30: 0.30 1.59 -2.58; O 170: 0.49 0.12 3.23; Ga 2: 2.42 -0.43 2.29; O 140: -0.97 -2.37 2.45; O 136: -3.21 -1.77 -0.16; Ga 8: -2.90 1.69 1.54; O 91: -1.12 2.73 -2.22; Ga 31: -1.04 -3.42 0.99; O 93: 1.89 -2.18 2.36; O 102: -2.40 -1.70 -2.67; Ga 51: -2.78 1.96 -2.06", "atoms": [{"line": "O 1s of atom 78", "is": "the most changed O within 4 Å", "neighbours_(and_how_many_O_each_metal_has)": "Ga at 1.87 Å (4 O), Ga at 1.91 Å (4 O), Ga at 1.93 Å (5 O)", "from_the_defect_Å": 2.3, "in_the_perfect_film": "Ga at 1.86 Å (4 O), Ga at 1.89 Å (5 O), Ga at 2.09 Å (5 O)", "moved_from_there_Å": 0.57, "initial-state_shift_in_r²SCAN_eV": 0.81, "of_which_the_change_from_the_perfect_film_eV": 0.98, "shift_with_the_hole_eV": {"r²SCAN": 0.71, "LAK": 0.72, "HSE06": 0.73}}, {"line": "Ga 2p of atom 68", "is": "the most changed metal within 4 Å", "neighbours": "O at 1.84, 1.85, 1.85 and 1.90 Å; nearest metal Ga at 2.82 Å", "from_the_defect_Å": 2.01, "in_the_perfect_film": "O at 1.82, 1.82, 1.88, 1.98 and 2.19 Å; nearest metal Ga at 2.90 Å", "moved_from_there_Å": 0.18, "initial-state_shift_in_r²SCAN_eV": 0.18, "of_which_the_change_from_the_perfect_film_eV": 0.64, "shift_with_the_hole_eV": {"r²SCAN": 0.18, "LAK": 0.17, "HSE06": 0.19}}], "other_atoms_within_4_Å": {"columns": "the atom (and its neighbours), its distance from the defect in Å, its initial-state shift in r²SCAN, and the change in that from the perfect film, in eV", "rows": ["O 167 (Ga3) 1.68 0.07 0.70", "Ga 54 (5 O) 2.12 0.51 0.52", "O 75 (Ga3) 2.37 0.38 0.19", "O 135 (Ga3) 2.60 -0.14 0.45", "Ga 50 (5 O) 2.70 -0.16 0.38", "O 177 (Ga3) 2.85 -0.35 -0.33", "O 83 (Ga3) 2.89 0.09 0.41", "O 77 (Ga3) 2.93 0.42 0.32", "O 147 (Ga3) 2.96 0.48 0.51", "Ga 26 (4 O, was 5 O) 2.97 0.43 0.49", "Ga 30 (4 O) 3.05 -0.19 -0.09", "O 170 (Ga4, was Ga3) 3.27 -0.23 0.14", "Ga 2 (5 O, was 4 O) 3.36 -0.27 0.06", "O 140 (Ga3) 3.54 -0.52 0.01", "O 136 (Ga3) 3.67 0.01 -0.06", "Ga 8 (5 O) 3.69 -0.06 0.13", "O 91 (Ga3) 3.70 0.39 0.16", "Ga 31 (4 O) 3.71 0.30 0.26", "O 93 (Ga3) 3.73 -0.27 -0.39", "O 102 (Ga4, was Ga3) 3.98 0.57 0.67", "Ga 51 (4 O) 3.98 0.05 0.19"]}, "initial-state_shifts_in_r²SCAN_of_the_cell's_107_O": {"mean_change_from_the_perfect_film_of_the_14_within_4_Å_eV": 0.27, "greatest_eV": {"here": 1.05, "at_the_same_sites_in_the_perfect_film": 0.9}, "number_over_+0.8_eV": {"here": 2, "at_the_same_sites_in_the_perfect_film": 1}}, "rough_addition_to_the_shifts_beside_the_defect_if_it_were_alone,_with_no_background_or_free_carriers,_as_a_point_charge_in_the_film's_calculated_static_permittivity_eV": 0.47, "mean_seconds_for_one_hole_on_16_vCPUs,_with_the_last_two_starting_from_r²SCAN's_orbitals": {"the start in PBEsol": 329, "r²SCAN": 327, "LAK": 370, "HSE06": 3054}, "run_times": ["r²SCAN ground state, with core levels and field gradients, in VASP, 2 runs (179 to 180 atoms): 475 to 669 s each on 16 vCPUs (AMD EPYC, Intel Xeon).", "single points with a core hole in r²SCAN, then LAK, then HSE06, in VASP, 2 runs (179 atoms): 3,546 to 4,618 s each on 16 vCPUs (AMD EPYC, Intel Xeon).", "LAK ground state, with core levels and field gradients, in VASP (179 atoms): 1,009 s on 16 vCPUs (AMD EPYC).", "HSE06 ground state, with core levels and field gradients, in VASP (179 atoms): 3,179 s on 16 vCPUs (Intel Xeon)."]}